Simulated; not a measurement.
{"material": "GaN with Zn on 8.33% of the cation sites and Ge on 8.33% of the cation sites, stress-free", "wanted": "its permittivity, stiffness and piezoelectric constants", "series": ["GaN with 4 Zn on cation sites and 4 X on cation sites, in a cell of 48 formula units, stress-free: the element X changes", "GaN with 4 X on cation sites and 4 Ge on cation sites, in a cell of 48 formula units, stress-free: the element X changes", "GaN with n Zn on cation sites and n Ge on cation sites, in a cell of 48 formula units, stress-free: the number n changes"], "method": "Plane-wave PAW DFT in our DFT code, at 0 K, in a neutral periodic cell of 48 formula units, Ga40Zn4Ge4N48, with a smooth cutoff centred at 570 eV (510 in HSE06). Structures were searched with the learned potential PET-MAD, and relaxed on the forces of r²SCAN+rVV10. The cations are in one fixed quasi-random arrangement. The cell's a and c are relaxed, and it keeps its hexagonal shape. Values in r²SCAN, PBEsol, LDA and HSE06 are each relaxed again in that functional, on its own lattice. Gaps are between the last filled and the first empty level on four k-points that include Γ, after a search for lower electronic states. Optical permittivities and Born charges are by perturbation theory, on k-points that our DFT code refines. The ions' harmonic response, the stiffness and the Berry phases are by finite differences on a shifted 2×2×2 k-mesh, and in HSE06 on those four points.", "definitions": "Permittivities are relative and at fixed strain, stiffnesses are at fixed field, and piezoelectric constants are the proper ones. All are those of one domain, with no part from moving walls, hopping defects or a change of phase. Axis 3 is c, from a cation to the anion that it bonds along c, and the tensors are averaged about it. d33f = e33/C33 and e31f = e31 − e33·C13/C33 are a clamped film's, kt² = e33²/(e33² + ε₀·ε33·C33), and the sound speed is the longitudinal one at open circuit. The effective polar frequency is that at which one vibration with all the Born charges' strength would give the ions' part of the permittivity. The shifts are means along axis 3, for a field or a strain along it, and linearity is tested only there. Coordinations are Hoppe's effective ones.", "known_errors": ["Mean errors of r²SCAN+rVV10 against measurements at room temperature, with marks that were set beforehand: undoped wurtzites' stiffness, 5% on 15 values (mark 10%); undoped wurtzites' piezoelectric constants, 17% on 6 values (mark 20%); undoped wurtzites' static permittivity, 8% on 5 values (mark 15%); d33 in wurtzite alloys other than AlScN, 57% on 4 values (mark 30%), which misses; their gain in d33, 37% on 6 changes with doping (mark 50%); wurtzites' optical permittivity, 12% on 11 values (mark 10%) and 37% on 5 changes with doping (mark 50%), which misses.", "For GaN alone, the sizes were off by these amounts: static permittivity +0 to +1% (2 values); stiffness −2 to +5% (5 values); optical permittivity +1% (1 value).", "Most alloys' measured values are films' or resonators', and laboratories differ by up to about half, so that error may not all be the method's. Strained films, GaN's piezoelectric constants and hosts other than AlN, GaN and ZnO weren't checked against measurements.", "Against denser k-meshes, in three alloys, the semilocal permittivities, stiffnesses and e33 moved by 0.2% at most, and the shears' e by under 2%.", "In 8 polar cells VASP, along our DFT code's patterns of shifts, differed on average by 12.6% in the ions' part of ε33, 1.2% in e33 and 0.3% in C33.", "In 12 nitride alloys, the standard deviation between two or three quasi-random arrangements was 0 to 8% in e33, 1 to 12% in d33f and 0 to 5% in ε33."], "phases": {"wurtzite": {"static_permittivity_33": {"r²SCAN+rVV10": 10.96, "r²SCAN": 11.07, "PBEsol": 11.71, "LDA": 11.19, "HSE06": 10.66}, "static_permittivity_11": {"r²SCAN+rVV10": 9.85, "r²SCAN": 9.92, "PBEsol": 10.49, "LDA": 10.06, "HSE06": 9.53}, "optical_permittivity_33": {"r²SCAN+rVV10": 5.7, "r²SCAN": 5.69, "PBEsol": 6.26, "LDA": 6.03, "HSE06": 5.31}, "optical_permittivity_11": {"r²SCAN+rVV10": 5.51, "r²SCAN": 5.5, "PBEsol": 6.03, "LDA": 5.81, "HSE06": 5.15}, "e33_C_per_m2": {"r²SCAN+rVV10": 0.76, "r²SCAN": 0.68, "PBEsol": 0.72, "LDA": 0.79, "HSE06": 0.72}, "e31_C_per_m2": {"r²SCAN+rVV10": -0.44, "r²SCAN": -0.41, "PBEsol": -0.43, "LDA": -0.47, "HSE06": -0.41}, "e15_C_per_m2": {"r²SCAN+rVV10": -0.3, "r²SCAN": -0.27, "PBEsol": -0.28, "LDA": -0.31, "HSE06": -0.28}, "d33_pm_per_V": {"r²SCAN+rVV10": 2.7, "r²SCAN": 2.4, "PBEsol": 2.7, "LDA": 2.8, "HSE06": 2.6}, "d31_pm_per_V": {"r²SCAN+rVV10": -1.4, "r²SCAN": -1.3, "PBEsol": -1.5, "LDA": -1.5, "HSE06": -1.3}, "d15_pm_per_V": {"r²SCAN+rVV10": -3.2, "r²SCAN": -2.9, "PBEsol": -3.2, "LDA": -3.4, "HSE06": -2.9}, "d33f_pm_per_V": {"r²SCAN+rVV10": 1.95, "r²SCAN": 1.79, "PBEsol": 1.96, "LDA": 2.0, "HSE06": 1.88}, "e31f_C_per_m2": {"r²SCAN+rVV10": -0.63, "r²SCAN": -0.57, "PBEsol": -0.61, "LDA": -0.67, "HSE06": -0.59}, "thickness_coupling_kt2_percent": {"r²SCAN+rVV10": 1.5, "r²SCAN": 1.2, "PBEsol": 1.3, "LDA": 1.6, "HSE06": 1.4}, "C33_GPa": {"r²SCAN+rVV10": 388, "r²SCAN": 383, "PBEsol": 367, "LDA": 394, "HSE06": 384}, "C11_GPa": {"r²SCAN+rVV10": 354, "r²SCAN": 351, "PBEsol": 334, "LDA": 356, "HSE06": 356}, "C12_GPa": {"r²SCAN+rVV10": 134, "r²SCAN": 130, "PBEsol": 126, "LDA": 136, "HSE06": 131}, "C13_GPa": {"r²SCAN+rVV10": 98, "r²SCAN": 94, "PBEsol": 92, "LDA": 100, "HSE06": 96}, "C44_GPa": {"r²SCAN+rVV10": 93, "r²SCAN": 94, "PBEsol": 88, "LDA": 93, "HSE06": 97}, "sound_speed_along_c_km_per_s": {"r²SCAN+rVV10": 8.02, "r²SCAN": 7.98, "PBEsol": 7.81, "LDA": 7.99, "HSE06": 8.0}, "gap_eV": {"r²SCAN+rVV10": 1.73, "r²SCAN": 1.73, "PBEsol": 1.28, "LDA": 1.49, "HSE06": 2.65}, "lattice_constants_A": {"r²SCAN+rVV10": [3.179, 5.181], "r²SCAN": [3.186, 5.192], "PBEsol": [3.184, 5.192], "LDA": [3.154, 5.146], "HSE06": [3.187, 5.185]}, "what_explains_them_in_r²SCAN+rVV10": {"c_over_a": 1.63, "mean_u": 0.3768, "least_and_most_buckling_of_a_column_A": [0.6, 0.67], "volume_per_cation_site_A3": 22.67, "density_g_per_cm3": 6.124, "by_element": {"Ga": {"coordination": 3.9, "bond_A": 1.941, "bader_charge_e": 1.67, "born_charge_11_33_e": [2.65, 2.78], "shift_against_N_pm_per_MV_per_cm": 0.24, "shift_against_N_pm_per_percent_of_strain": 0.83}, "Zn": {"coordination": 4.0, "bond_A": 2.014, "bader_charge_e": 1.12, "born_charge_11_33_e": [1.88, 2.04], "shift_against_N_pm_per_MV_per_cm": 0.25, "shift_against_N_pm_per_percent_of_strain": 0.87}, "Ge": {"coordination": 4.0, "bond_A": 1.882, "bader_charge_e": 2.06, "born_charge_11_33_e": [3.11, 3.22], "shift_against_N_pm_per_MV_per_cm": 0.19, "shift_against_N_pm_per_percent_of_strain": 0.81}, "N": {"coordination": 3.9, "bond_A": 1.94, "bader_charge_e": -1.66, "born_charge_11_33_e": [-2.63, -2.76]}}, "effective_polar_frequency_11_33_per_cm": [544, 519], "ions'_part_of_the_permittivity_33": {"linear": 5.26, "between fields of ±1 MV/cm": 5.26}, "with_the_ions_clamped": {"e33_C_per_m2": -0.86, "C33_GPa": 460}, "ions'_part_of_e33_C_per_m2": {"linear": 1.61, "between strains of ±0.5%": 1.61}}}}, "changes": {"from": "GaN, stress-free", "the wurtzite phase's static permittivity along c": {"r²SCAN+rVV10": 0.42, "r²SCAN": 0.44, "PBEsol": 0.52, "LDA": 0.49, "HSE06": 0.38, "methods_agree_on_the_sign": "yes"}, "the wurtzite phase's e33, in C/m²": {"r²SCAN+rVV10": -0.03, "r²SCAN": -0.05, "PBEsol": -0.03, "LDA": -0.02, "HSE06": -0.05, "methods_agree_on_the_sign": "yes"}, "the wurtzite phase's d33 with its plane clamped, in pm/V": {"r²SCAN+rVV10": -0.01, "r²SCAN": -0.03, "PBEsol": 0.0, "LDA": 0.02, "HSE06": -0.04, "methods_agree_on_the_sign": "too close to tell"}, "the wurtzite phase's thickness coupling kt², in %": {"r²SCAN+rVV10": -0.1, "r²SCAN": -0.2, "PBEsol": -0.2, "LDA": -0.1, "HSE06": -0.2, "methods_agree_on_the_sign": "too close to tell"}, "the wurtzite phase's C33, in GPa": {"r²SCAN+rVV10": -16, "r²SCAN": -16, "PBEsol": -15, "LDA": -15, "HSE06": -17, "methods_agree_on_the_sign": "yes"}}, "r²SCAN+rVV10_structure_of_the_wurtzite_phase": {"cell_A": [[9.537, 0.0, 0.0], [0.0, 11.012, 0.0], [0.0, 0.0, 10.362]], "fractional_positions": {"Ga": "0.9985 0.9990 0.9982; 0.1676 0.2489 0.9976; 0.0016 0.1659 0.2502; 0.1662 0.4137 0.2506; 0.0022 0.9993 0.5015; 0.1690 0.2466 0.5023; 0.9997 0.1666 0.7500; 0.1682 0.4161 0.7476; 0.0006 0.4995 0.9957; 0.1687 0.7504 0.9957; 0.9994 0.6664 0.2528; 0.1675 0.9193 0.2522; 0.0003 0.5015 0.5035; 0.1628 0.7537 0.5038; 0.0011 0.6678 0.7499; 0.1674 0.9171 0.7504; 0.3352 0.9988 0.9971; 0.5011 0.2504 0.9976; 0.3338 0.1657 0.2507; 0.4980 0.4142 0.2501; 0.4973 0.2466 0.5039; 0.3352 0.1645 0.7500; 0.3337 0.5010 0.9958; 0.4985 0.7498 0.9927; 0.5015 0.9215 0.2526; 0.5017 0.7542 0.5029; 0.4992 0.9165 0.7507; 0.8315 0.2499 0.9958; 0.6640 0.1655 0.2512; 0.6646 0.9996 0.5018; 0.8330 0.2464 0.5017; 0.6648 0.1668 0.7507; 0.8321 0.4169 0.7490; 0.6656 0.4998 0.9934; 0.8328 0.7517 0.9954; 0.8313 0.9208 0.2528; 0.6661 0.5001 0.5032; 0.8353 0.7528 0.5027; 0.6663 0.6671 0.7480; 0.8336 0.9175 0.7507", "Zn": "0.3330 0.0003 0.5033; 0.5001 0.4161 0.7505; 0.3340 0.6681 0.7494; 0.6669 0.0004 0.9985", "Ge": "0.3326 0.6645 0.2502; 0.3323 0.4980 0.5025; 0.8351 0.4156 0.2510; 0.6687 0.6669 0.2524", "N": "0.9990 0.9996 0.1878; 0.1664 0.2507 0.1870; 0.0005 0.1679 0.4373; 0.1696 0.4198 0.4385; 0.9999 0.0017 0.6884; 0.1662 0.2493 0.6891; 0.9994 0.1674 0.9393; 0.1672 0.4167 0.9378; 0.9950 0.4973 0.1902; 0.1719 0.7455 0.1912; 0.9987 0.6650 0.4379; 0.1615 0.9132 0.4351; 0.9998 0.4995 0.6888; 0.1606 0.7530 0.6868; 0.0005 0.6657 0.9411; 0.1657 0.9165 0.9409; 0.3339 0.9987 0.1871; 0.5003 0.2516 0.1884; 0.3328 0.1729 0.4345; 0.4955 0.4210 0.4385; 0.3326 0.9990 0.6956; 0.4996 0.2449 0.6869; 0.3337 0.1671 0.9399; 0.4990 0.4183 0.9471; 0.3317 0.5041 0.1918; 0.5010 0.7414 0.1928; 0.3331 0.6611 0.4337; 0.5044 0.9132 0.4356; 0.3279 0.4981 0.6768; 0.5064 0.7517 0.6848; 0.3326 0.6654 0.9451; 0.4960 0.9125 0.9381; 0.6673 0.0011 0.1936; 0.8325 0.2568 0.1898; 0.6661 0.1685 0.4384; 0.8338 0.4162 0.4320; 0.6678 0.0002 0.6887; 0.8338 0.2512 0.6875; 0.6669 0.1731 0.9366; 0.8339 0.4181 0.9387; 0.6728 0.5025 0.1934; 0.8278 0.7475 0.1901; 0.6683 0.6656 0.4319; 0.8338 0.9173 0.4398; 0.6730 0.5031 0.6851; 0.8340 0.7500 0.6882; 0.6671 0.6662 0.9390; 0.8390 0.9135 0.9363"}}, "run_times": ["one phase's search with PET-MAD, and its r²SCAN+rVV10 relaxations in our DFT code, 2 runs (96 atoms): 179 to 411 s each on 8 vCPUs (Intel Xeon).", "r²SCAN+rVV10 relaxations and responses to fields and strains, for 1 phase, in our DFT code (96 atoms): 5,590 s on 16 vCPUs (Intel Xeon).", "the phases relaxed again in r²SCAN, in our DFT code, with steps from PET-MAD (96 atoms): 80 s on 8 vCPUs (Intel Xeon).", "r²SCAN relaxations and responses to fields and strains, for 1 phase, in our DFT code (96 atoms): 4,073 s on 16 vCPUs (Intel Xeon).", "the phases relaxed again in PBEsol, in our DFT code, with steps from PET-MAD (96 atoms): 54 s on 8 vCPUs (Intel Xeon).", "PBEsol relaxations and responses to fields and strains, for 1 phase, in our DFT code (96 atoms): 5,062 s on 16 vCPUs (Intel Xeon).", "the phases relaxed again in LDA, in our DFT code, with steps from PET-MAD (96 atoms): 36 s on 8 vCPUs (AMD EPYC).", "LDA relaxations and responses to fields and strains, for 1 phase, in our DFT code (96 atoms): 4,160 s on 16 vCPUs (Intel Xeon).", "HSE06 relaxations and responses to fields and strains, for 1 phase, in our DFT code (96 atoms): 15,268 s on 16 vCPUs (Intel Xeon)."]}